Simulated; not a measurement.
{"formula": "Cu2In2Te3S", "space_group": "C2", "property": "spin–orbit splittings at the band edges", "method": {"name": "r²SCAN with spin–orbit coupling", "program": "dft", "known_error": "In our tests on 11 semiconductors with no atom heavier than tellurium, r²SCAN's split-off energies were typically 5% under the measured ones (in Carrier and Wei, arXiv:cond-mat/0403409), while its gaps are usually too narrow, and its spin splittings have had only one test against measurement (Sakano et al., arXiv:1205.3005)."}, "notes": ["The bands, and so the gap, were made self-consistent with spin–orbit coupling, with no atom moved.", "Coordinates of k are in the reciprocal axes of the conventional cell.", "The remaining notes are on the crystal's structure and ground state.", "The ground state's two gaps alone don't show whether spin–orbit coupling has inverted the bands.", "r²SCAN+rVV10 puts Cu's and Ag's filled d levels too high, so such a compound's gap is typically 0.6 to 1.1 eV too narrow, and can close.", "With spin–orbit coupling a gap in r²SCAN+rVV10 is usually too narrow, unless the bands are inverted, so it needn't be nearer the real one than the gap without."], "caution": "Some of these results are doubtful; see the notes after them.", "values": {"r²SCAN_gap_without_the_coupling_eV": 0.45, "r²SCAN_gap_with_the_coupling_eV": 0.33, "valence_top_at": "near k = (0.02, 0, −0.03)", "conduction_bottom_at": "near k = (0.02, 0, 0)", "valence_split_off_energy_eV": 0.34, "valence_spin_splitting_meV": 49, "valence_spin_splitting_coefficient_α_eV_Å": 1.6, "conduction_spin_splitting_meV": 29, "conduction_spin_splitting_coefficient_α_eV_Å": 1.5}, "structure": {"cell": {"a": 13.473, "b": 6.014, "c": 6.04, "beta": 116.6}, "sites": [["Cu", "4c", 0.1131, 0, 0.8351], ["In", "4c", 0.1203, 0.4564, 0.3844], ["Te", "2a", 0, 0.759, 0], ["Te", "4c", 0.2492, 0.7257, 0.7884], ["S", "2b", 0, 0.2036, 0.5]], "relaxed_in": "r²SCAN+rVV10", "starting_structure": "a calculated one from the Open Quantum Materials Database"}, "ground_state": {"method": "r²SCAN+rVV10", "program": "dft", "energy_above_hull_meV_per_atom": 20, "magnetic_order": "none"}, "notes_on_the_results": {"notes": ["In so narrow a gap the coupling may have inverted the bands, which this calculation doesn't check.", "r²SCAN's gap with the coupling, 0.33 eV, is well under HSE06's with spin–orbit coupling, 0.82, which can make the spin splittings many times too large.", "Without the coupling, the valence edge at Γ has three levels within 43 meV. With it, the second pair of levels there lies 45 meV lower than the first, and the third 367 meV lower. That fits one threefold level which the crystal field has split, with a split-off energy of 342 meV, though the levels' orbitals weren't examined.", "Without the coupling, the conduction edge isn't a threefold level that lies clear of the other bands, so it gets no split-off energy.", "Spins at the valence edge: the band's two branches lie 49 meV apart. The edge lies 0.027 Å⁻¹ from Γ, where time reversal makes them meet, and 19 meV higher than the band there. Near Γ they part by 2αk, with a linear coefficient α of 1.58 eV Å roughly along [2 0 −3], 0.76 roughly along [1 0 3], and next to nothing at right angles to both. The spins keep mostly to one axis, along [1 0 3]. Their component along it makes up 93% of their squared length, with each direction of k weighted by its splitting squared. By the same measure, Rashba's pattern makes up 73%. But the spin–orbit field that splits the branches keeps less to one axis than the spins do, since they follow it more fully along some axes than along others. The field's share, which is the largest α² over the sum of α² along α's three principal axes, is 81%, and counts as the overall share.", "Spins at the conduction edge: the band's two branches lie 29 meV apart. The edge lies 0.010 Å⁻¹ from Γ, where time reversal makes them meet, and 8.7 meV lower than the band there. Near Γ they part by 2αk, with a linear coefficient α of 1.51 eV Å roughly along [3 0 1], 1.02 roughly along [0 0 1], and 0.19 at right angles to both. The spins circle round the point at right angles to k, in Rashba's pattern. Their component along any one axis makes up at most 69% of their squared length, with each direction of k weighted by its splitting squared. By the same measure, Rashba's pattern makes up 95%."]}, "run_times": {"this_property": ["r²SCAN single point, 2 runs (8 atoms): 14 s (50 k-points) and 20 s (200 k-points) on 4 vCPUs.", "r²SCAN single point with band energies, 2 runs (8 atoms, 96 k-points): 17 s (bands at 5 k-points) and 40 s (bands at 194 k-points) on 4 vCPUs.", "r²SCAN+SOC single point with band energies (8 atoms, 75 k-points, with a search for the band edges over many further k-points): 30 s on 16 vCPUs (AMD EPYC).", "Together these used 14 vCPU-minutes."]}}